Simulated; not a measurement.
{"material": "amorphous Si₅₈B₄₂ oxynitride with 18% N", "nominal_atomic_percent": {"B": 15.9, "N": 11.19, "O": 50.97, "Si": 21.95}, "how_its_cells_were_made": "The learned potential PET-MAD-S 1.6 cooled 6 melts of about 99 atoms (starting temperature 3700 to 4400 K) at 100 to 120 K/ps, with its pressure corrected to DFT's, to 45% of their starting temperature, and then to 300 K in a few ps. VASP, in r²SCAN+rVV10 without spin, then relaxed each glass's atoms and volume at 0 K. Springs kept the hot anions from pairing. So fast a quench leaves more disorder than a real glass has, and the composition may really crystallise or unmix.", "caution": "Some of these results are doubtful; see the notes after them.", "cell": "Number 3 of 6. One cell's values scatter about the glass's.", "atoms_in_the_cell": {"B": 15, "N": 11, "O": 50, "Si": 22}, "structure": {"method": "A learned potential's quench, last relaxed in r²SCAN+rVV10 by our DFT code.", "cubic_cell_side_angstrom": 10.918, "positions_angstrom": {"B": [[9.34, 4.33, 10.42], [4.09, 3.58, 5.37], [1.52, 6.4, 2.45], [10.29, 10.14, 0.37], [3.61, 9.45, 2.65], [8.7, 4.97, 8.3], [3.63, 7.88, 4.59], [0.41, 9.67, 7.09], [5.07, 0.27, 6.46], [5.91, 10.47, 10.52], [8.32, 0.07, 10.1], [2.54, 8.61, 6.77], [5.77, 6.67, 4.68], [2.31, 7.24, 8.8], [5.64, 8.88, 7.45]], "N": [[7.01, 10.46, 4.04], [6.56, 5.57, 4.79], [8.58, 3.89, 9.25], [8.99, 1.14, 9.4], [7.18, 2.49, 4.73], [3.66, 2.8, 9.12], [10.86, 9.61, 1.57], [9.94, 5.32, 7.69], [6.28, 8.09, 4.39], [5.67, 7.71, 8.0], [5.77, 9.91, 6.59]], "O": [[1.03, 6.77, 8.93], [10.79, 8.72, 6.26], [2.08, 5.48, 3.29], [0.65, 5.31, 5.54], [8.88, 4.24, 0.76], [0.85, 1.75, 8.74], [4.54, 0.84, 7.56], [9.87, 1.65, 4.85], [4.63, 2.93, 0.9], [2.73, 3.77, 5.3], [2.7, 10.33, 2.1], [4.34, 6.76, 4.86], [5.61, 1.43, 2.76], [9.19, 4.11, 5.38], [0.21, 10.76, 10.39], [2.79, 7.54, 7.55], [10.49, 5.05, 10.24], [9.42, 8.61, 3.87], [0.68, 1.07, 2.79], [4.82, 3.6, 4.23], [4.73, 7.13, 1.02], [9.31, 6.69, 5.51], [3.31, 8.28, 3.3], [7.05, 4.02, 2.63], [9.33, 2.41, 2.46], [4.92, 9.75, 2.47], [7.02, 10.76, 9.78], [3.11, 8.73, 5.55], [1.43, 4.24, 8.46], [2.1, 6.65, 1.24], [0.58, 3.43, 3.72], [6.87, 6.96, 10.38], [8.21, 9.01, 6.19], [7.23, 2.16, 0.84], [10.55, 10.55, 7.77], [2.0, 3.1, 10.83], [0.9, 9.5, 3.78], [5.04, 0.88, 5.25], [6.38, 2.44, 8.54], [3.13, 7.4, 9.87], [3.78, 5.07, 10.73], [4.67, 3.33, 6.62], [8.93, 10.12, 0.07], [8.57, 2.24, 7.08], [5.25, 0.52, 0.27], [5.45, 9.19, 10.55], [7.57, 5.76, 8.06], [0.36, 7.05, 2.79], [6.96, 8.46, 1.71], [1.76, 9.64, 7.27]], "Si": [[8.04, 2.38, 8.61], [6.42, 4.07, 4.18], [0.31, 5.34, 8.81], [4.84, 2.42, 7.95], [9.46, 8.27, 5.47], [5.69, 1.76, 1.2], [6.88, 9.35, 5.35], [1.55, 4.48, 4.46], [6.0, 7.95, 0.5], [6.7, 6.82, 8.81], [10.02, 5.35, 5.98], [10.74, 8.57, 2.95], [10.63, 0.64, 9.04], [6.28, 1.11, 4.18], [10.58, 2.14, 3.45], [8.12, 3.22, 1.74], [1.91, 2.88, 9.19], [3.61, 3.47, 10.72], [1.14, 10.48, 2.51], [8.68, 2.58, 5.51], [6.31, 9.15, 3.06], [3.39, 6.54, 0.31]]}}, "density": {"method": "The volume that VASP's r²SCAN+rVV10 gave after the learned potential's quench.", "known_error": "It was 4% from the measured density (root mean square) in 45 oxide glasses and dense films.", "g_per_cm3": 2.21}, "thermal_conductivity": {"method": "Calculated by the harmonic theory of Allen and Feldman, in r²SCAN+rVV10 without spin, by our plane-wave PAW DFT code. That relaxed the cell's atoms again at its volume, to 0.003 eV/Å, and found its force constants by perturbation theory, at 500 eV and Γ. They were interpolated to 4×4×4 wavevectors, with the long-ranged forces of the Born charges. A mode's diffusivity sums its couplings to the others by the heat flux, and we gave that sum's delta function a Gaussian's standard deviation of 1.8 meV, which is four spacings of the lower half of the modes. The modes have Bose–Einstein statistics, and the structure is frozen at every temperature. Anharmonicity, the long free paths of sound waves, any electrons' heat and a film's interfaces are left out.", "known_error": "It usually reads low, and it failed its check on films. For about 55 bulk oxide glasses at room temperature, it gave a median 0.8 of the measured value, and 0.65 to 1.1 for eight in ten. About a quarter of those were measured as diffusivities, which we multiplied by our own heat capacities. For 19 oxide and nitride films the median was 0.8 too, but that range was 0.5 to 1.6, and it predicted the changes between one laboratory's films no better than assuming none. In–Zn and In–Ga–Zn oxides read 0.45 to 0.75, and no oxide of Hf or Zr could be checked. Other temperatures are nearly unchecked, and the cold values can be much lower still, as Si₃N₄'s was at 100 K.", "at_300_k_w_per_m_k": 0.813, "along_x_y_and_z_at_300_k_w_per_m_k": [0.832, 0.814, 0.793], "by_temperature_w_per_m_k": {"100 K": 0.377, "150 K": 0.535, "200 K": 0.653, "250 K": 0.743, "300 K": 0.813, "400 K": 0.914, "500 K": 0.981, "600 K": 1.03}}, "dielectric_response": {"method": "Perturbation theory in r²SCAN+rVV10 by our DFT code, on a shifted 2×2×2 mesh, with the ions' part from the harmonic modes at Γ. One soft mode can dominate that part in a cell.", "known_error": "These weren't themselves checked against measurements. In 356 oxide cells both constants were a median 2% above those of a method in VASP, whose static constant erred by about 25% against measured oxides. That one was 1.6 to 1.8 times too high for five of nine films with much La or Zr, and only 0.4 to 0.6 of the four highest measured constants, those of Nb₂O₅, SrTa₂O₆, LaLuO₃ and a bismuth borate.", "electronic_dielectric_constant": 2.42, "static_dielectric_constant": 4.21, "mean_born_charges_e": {"B": 2.22, "N": -1.94, "O": -1.65, "Si": 3.21}}, "notes_on_the_results": {"caution": ["In this cell, as last relaxed in r²SCAN+rVV10 by our DFT code, boron has only two neighbours within 2 Å at 1 of 15 sites. The learned potential's fast quench often leaves such atoms, which a real glass needn't have. In r²SCAN+rVV10, cells with them typically have a harmonic mode at 1,800 to 2,100 cm⁻¹, which cells without them lack."]}, "run_times": ["r²SCAN+rVV10 relaxation, perturbation theory with a field and Allen–Feldman sums in our DFT code (98 atoms): 321 s on 16 vCPUs (AMD EPYC)."]}